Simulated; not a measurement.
{"formula": "BeCN2", "space_group": "I-42d", "property": "point defect", "of": {"defect": "Al on Be's site"}, "method": {"name": "r²SCAN supercell at one k-point, searched from several starting structures in PBEsol, corrected for its size, and set against HSE06's band edges", "program": "VASP 6.6.1, with our DFT code for the band edges and the permittivity, and pydefect 0.10.1 for the correction", "known_error": "Twenty donors' levels were 0.15 eV from measured ones on average, but the seven deeper than 0.1 eV were 0.4 off and the worst 1.4; formation energies were 0.5 eV off for Schottky and Frenkel pairs, nearly all in halides, and a like calculation of neutral oxygen vacancies was 0.8 eV off."}, "notes": ["Charges from +1 to −3 were calculated, in a supercell of 128 atoms whose images lie 10.9 Å apart. There, at one mean-value k-point, away from Γ, VASP relaxed 19 defect structures with PBEsol, and then, with r²SCAN, the best at each charge that the defect held. A relaxation stops, often at its first step in the second functional, once it is predicted to gain under 4 meV more in the first or 8 meV in the second, and that gain is counted. One that runs out of steps may have up to 50 meV left. The size correction (after Kumagai and Oba) uses a static permittivity of 5.3 to 9.0 by axis.", "The remaining notes are on the crystal's structure and ground state.", "The gap in r²SCAN is typically 20 to 30% too narrow, by our tests."], "caution": "Some of these results are doubtful; see the notes after them.", "structure": {"cell": {"a": 7.723, "c": 5.052}, "sites": [["Be", "8d", 0.0525, 0.25, 0.125], ["C", "8d", 0.5625, 0.25, 0.125], ["N", "16e", 0.0708, 0.6977, 0.3977]], "relaxed_in": "r²SCAN", "starting_structure": "a guess, made by putting other elements into another crystal's structure, and relaxing or resizing it with learned potentials"}, "values": {"host_band_gap_eV": 5.8, "stable_charges": [1, -1, -3], "transition_levels": [{"charges": "+1/-1", "above_valence_band_eV": 3.71, "below_conduction_band_eV": 2.1}, {"charges": "-1/-3", "above_valence_band_eV": 4.97, "below_conduction_band_eV": 0.84}], "formation_energy_with_fermi_level_at_valence_band_top_eV": {"+1": -1.32, "0": 3.09, "-1": 6.1, "-2": 11.88, "-3": 16.03}, "formation_energy_with_fermi_level_in_mid_gap_eV": 1.59, "growth_for_these_energies": {"chemical_potentials_from_elements_at_0_K_eV": {"Al": -3.18, "Be": -1.98}, "in_equilibrium_with": ["elemental C", "solid Be₃N₂ from the Materials Project", "solid AlN from the Materials Project"]}}, "ground_state": {"method": "r²SCAN", "program": "our DFT code", "energy_above_hull_meV_per_atom": 61, "magnetic_order": "none"}, "notes_on_the_results": {"notes": ["Aligned by the mean electrostatic potential, HSE06's valence-band top lies 0.56 eV below r²SCAN's, and its conduction-band bottom 0.34 eV above r²SCAN's, whose gap is 4.90 eV with the supercell's settings. Unless it is said below, a deep level stays put while those edges move, so its depth changes by that edge's shift.", "The level (+1/−1) takes more than one electron at once (negative U), and there the charge 0 lies 0.70 eV higher. The level (−1/−3) takes more than one electron at once (negative U), and there the charge −2 lies 0.82 eV higher.", "At a charge of +1, it has 4 N at 1.82 to 1.87 Å, where Be had 4 N at 1.72 to 1.78 Å. At a charge of −1, it has 5 N at 1.82 to 2.20 Å, where Be had 4 N at 1.72 to 1.78 Å, and lies 0.5 Å off the site, and 2 C atoms have moved 0.7 to 0.8 Å off their sites. At a charge of −3, it has 4 N at 1.82 to 1.89 Å, where Be had 4 N at 1.72 to 1.78 Å, and lies 0.3 Å off the site, and 4 C atoms have moved 0.7 to 0.8 Å off their sites.", "By these energies the crystal can't form from N₂ at 1000 K and 1 bar (−1.03 eV for N), so the growth that needs the least of that gas is taken, whether or not it is the best.", "With the Fermi level less than 1.32 eV above the valence-band top, or less than 0.46 eV below the conduction-band bottom, its energy is below zero, so it would form until it had pushed the Fermi level back.", "The size correction reaches 2.0 eV, so the energy at a charge of −3 is less sure. By this method, the last electron at a charge of −3 is bound hardly more deeply, if at all, than one that traps itself in the perfect crystal, which gains 1.07 eV with its self-interaction avoided. So it may belong or pass to the host, and that charge may not be stable. This Al has its usual valence at a charge of +1, so at −3 the last electrons may be trapped on the host's atoms beside it. Only the nearest neighbours are listed, so longer bonds may be left out. HSE06 often makes so wide a gap too narrow, by a few tenths of an eV or, in the widest, by over 2 eV, so levels may lie further from one edge or both than is given, and one just inside the true gap may be missed. The edges' error also passes into the formation energies of charged states, and of those with a shallow or localised carrier.", "The remaining notes are on the crystal's structure and ground state.", "The crystal lies 61 meV per atom above another structure of this formula, one from our own calculations in space group Cmc2_1."]}, "run_times": {"this_property": ["Our DFT code, r²SCAN single point (16 atoms, 81 k-points): 6 s on 4 vCPUs (AMD EPYC).", "Our DFT code, HSE06 single point with band energies (16 atoms, 45 k-points, bands at 3 k-points): 34 s on 16 vCPUs (AMD EPYC).", "Our DFT code, r²SCAN single point with band energies (16 atoms, 6×6×6 k-mesh, bands at 4 k-points): 9 s on 4 vCPUs (AMD EPYC).", "Our DFT code, r²SCAN DFPT Γ-point phonons, permittivity and Born charges with their ground state (16 atoms, 81 k-points, further k-points of its own for the field's response): 21 s on 16 vCPUs (AMD EPYC).", "pydefect, finite-size charge corrections, 20 runs: 2 to 3 s each on 4 vCPUs (AMD EPYC), summing to 47 s.", "Its runs, timed or not, include those on the perfect crystal, and any on an element, but not those behind its hull of competing phases."]}}